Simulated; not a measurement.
{"formula": "C13H9NO3", "space_group": "P-1", "property": "spin–orbit splittings at the band edges", "method": {"name": "r²SCAN with spin–orbit coupling", "program": "dft", "known_error": "In our tests on 11 semiconductors with no atom heavier than tellurium, r²SCAN's split-off energies were typically 5% under the measured ones (in Carrier and Wei, arXiv:cond-mat/0403409), while its gaps are usually too narrow, and its spin splittings have had only one test against measurement (Sakano et al., arXiv:1205.3005)."}, "notes": ["The bands, and so the gap, were made self-consistent with spin–orbit coupling, with no atom moved.", "The crystal has an inversion, which with time reversal keeps every level twofold, so no band's spins are split.", "Coordinates of k are in the reciprocal axes of the conventional cell.", "The remaining notes are on the crystal's structure and ground state.", "In a crystal of molecules, the gap in r²SCAN+rVV10 was typically 35 to 45% narrower than by G₀W₀ in our tests."], "structure": {"cell": {"a": 6.222, "b": 6.802, "c": 12.019, "alpha": 89.56, "beta": 88.01, "gamma": 79.16}, "sites": [["C", "2i", 0.0381, 0.3199, 0.2193], ["C", "2i", 0.0282, 0.2302, 0.5827], ["C", "2i", 0.0426, 0.7909, 0.3062], ["C", "2i", 0.1061, 0.134, 0.7741], ["C", "2i", 0.1133, 0.6827, 0.6091], ["C", "2i", 0.1352, 0.7003, 0.4982], ["C", "2i", 0.2539, 0.1827, 0.5558], ["C", "2i", 0.291, 0.5563, 0.8927], ["C", "2i", 0.2907, 0.611, 0.6849], ["C", "2i", 0.2878, 0.8788, 0.0166], ["C", "2i", 0.2906, 0.7305, 0.9623], ["C", "2i", 0.3278, 0.0796, 0.7453], ["C", "2i", 0.4005, 0.1072, 0.6365], ["H", "2i", 0.0492, 0.1174, 0.8593], ["H", "2i", 0.2154, 0.7462, 0.2838], ["H", "2i", 0.211, 0.4467, 0.9366], ["H", "2i", 0.3029, 0.6541, 0.4668], ["H", "2i", 0.3134, 0.2094, 0.4725], ["H", "2i", 0.2807, 1.0142, 0.0625], ["H", "2i", 0.4432, 0.0159, 0.8073], ["H", "2i", 0.4586, 0.4839, 0.8697], ["H", "2i", 0.4263, 0.9308, 0.385], ["O", "2i", 0.0812, 0.276, 0.3285], ["O", "2i", 0.1764, 0.298, 0.1456], ["O", "2i", 0.486, 0.5605, 0.6664], ["N", "2i", 0.1829, 0.6112, 0.7884]], "relaxed_in": "r²SCAN+rVV10", "starting_structure": "a measured one from the Crystallography Open Database"}, "values": {"r²SCAN_gap_without_the_coupling_eV": 2.54, "r²SCAN_gap_with_the_coupling_eV": 2.54, "valence_top_at": "near k = (0.25, 0, 0)", "conduction_bottom_at": "zone-boundary point k = (0, 0, 0.5)", "valence_spin_splitting_meV": 0, "valence_spin_splitting_coefficient_α_eV_Å": 0, "conduction_spin_splitting_meV": 0, "conduction_spin_splitting_coefficient_α_eV_Å": 0}, "ground_state": {"method": "r²SCAN+rVV10", "program": "dft", "energy_above_hull_meV_per_atom": 307, "magnetic_order": "none"}, "notes_on_the_results": {"notes": ["Without the coupling, neither edge is a threefold level that lies clear of the other bands, so no split-off energy is given.", "The remaining notes are on the crystal's structure and ground state.", "Its volume ends 9% smaller than in the measured structure from which it began. The calculation leaves out thermal and zero-point expansion."]}, "run_times": {"this_property": ["r²SCAN single point, 2 runs (52 atoms): 7 s (24 k-points) and 15 s (80 k-points) on 16 vCPUs.", "r²SCAN single point with band energies, 2 runs (52 atoms, 24 k-points): 9 s (bands at 15 k-points) and 18 s (bands at 81 k-points) on 16 vCPUs (AMD EPYC).", "r²SCAN+SOC single point with band energies (52 atoms, 24 k-points, with a search for the band edges over many further k-points): 22 s on 16 vCPUs (AMD EPYC).", "Together these used 19 vCPU-minutes."]}}